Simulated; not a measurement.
{"formula": "SnRuTe", "space_group": "P2_1/c", "property": "surface energy and band edges", "of": {"face": "(1 0 0)", "termination": "Te, with Ru at 0.45 Å beneath it as cut"}, "method": {"name": "r²SCAN on a slab, with HSE06 for the band edges that are marked so", "program": "dft", "known_error": "In our tests on ten faces, ionisation energies were on average 0.4 eV off in HSE06 and 0.8 in r²SCAN, and up to 1.1 and 1.7 too low (MgO), and seven faces' affinities 0.3 and 0.4 eV off on average, and up to 0.9 and 1.2; the surface energy is untested."}, "notes": ["The band edges given are the crystal's own.", "The surface stress is rough: in our test on one face of a metal, it went from 0.8 to 1.9 N/m with the mesh and the thickness.", "The cut breaks 8.7 Ru–Te (2.64 Å), 8.7 Sn–Te (3.22 Å) and 4.3 Ru–Ru (3.09 Å) bonds per nm², for the two new faces together.", "The slab is bare and stoichiometric. A learned potential (PET-OMat) chose its cut and starting positions, from which r²SCAN relaxed it, with its middle held. A reconstruction may have been missed.", "The values leave out spin–orbit coupling."], "caution": "Some of these results are doubtful; see the notes after them.", "values": {"surface_energy_J_per_m2": 1.02, "ionisation_energy_eV": 4.97, "electron_affinity_eV": 4.7, "ionisation_energy_hse06_eV": 5.09, "electron_affinity_hse06_eV": 4.47, "work_function_eV": 4.97, "gap_at_face_eV": 0.0, "tensile_surface_stress_averaged_over_directions_N_per_m": 1.2, "outer_atoms_move_out_from_slab_middle_A": {"Te": 0.1}}, "structure": {"cell": {"a": 6.459, "b": 6.762, "c": 6.815, "beta": 118.01}, "sites": [["Sn", "4e", 0.1508, 0.162, 0.2991], ["Ru", "4e", 0.262, 0.5064, 0.5023], ["Te", "4e", 0.3403, 0.6281, 0.1752]], "relaxed_in": "r²SCAN", "starting_structure": "a calculated one from the Alexandria database", "slab": {"atoms": 36, "thickness_A": 17.1, "surface_cell": {"a": 6.76, "b": 6.81, "gamma": 90.0}}}, "ground_state": {"method": "r²SCAN", "program": "dft", "energy_above_hull_meV_per_atom": 21, "magnetic_order": "none"}, "notes_on_the_results": {"notes": ["The face has states of its own at the Fermi level. Moments or a larger reconstruction could open a gap and lower the energy.", "The band edges in HSE06 rest on its gap for the crystal, of 0.62 eV. In our tests on eight semiconductors of Ru or Ir, HSE06's gaps were 0.3 eV wider than measured on average, and r²SCAN's were the nearer in six.", "HSE06 was run on a mesh that is coarse for a slab with no gap, so its band edges are less sure.", "Another cut of this face gives 1.0 J/m².", "The remaining notes are on the crystal's structure and ground state.", "In r²SCAN, a gap as narrow as this crystal's is often half the real one, or less."]}, "run_times": {"this_property": ["The learned potential PET-OMat, first guess at the structure, which DFT may not use (12 atoms): 10 s on 4 vCPUs (AMD EPYC).", "The learned potential PET-OMat, screening and relaxations of candidate slabs, 3 runs (at most 128 atoms): from 43 s (1 face) to 3.3 min (13 faces) on 16 vCPUs, summing to 4.8 min.", "r²SCAN relaxation in a fixed cell, 12 runs (cell with vacuum): from 19 s (24 atoms, 16 k-points, 6 steps) to 1.9 min (24 atoms, 36 k-points, 4 steps) on 16 vCPUs, summing to 13 min.", "r²SCAN single point, 11 runs: from 16 s (12 atoms, 768 k-points) to 78 s (12 atoms, 720 k-points) on 16 vCPUs, summing to 9.4 min.", "r²SCAN single point, 4 runs (24 atoms, cell with vacuum): from 40 s (9 k-points) to 82 s (12 k-points) on 4 vCPUs (Intel Xeon), summing to 4.0 min.", "HSE06 single point with band energies (12 atoms, 72 k-points, bands at 7 k-points): 25 s on 16 vCPUs (AMD EPYC).", "HSE06 single point (12 atoms, 72 k-points): 2.9 min on 16 vCPUs (AMD EPYC).", "HSE06 single point with band energies, 2 runs (12 atoms, 72 k-points): 73 s (bands at 15 k-points) and 77 s (bands at 14 k-points) on 16 vCPUs (AMD EPYC).", "r²SCAN single point with band energies, 2 runs (12 atoms, bands at 1 k-point): 17 s (72 k-points) and 25 s (90 k-points) on 4 vCPUs (Intel Xeon).", "r²SCAN single point with band energies, 2 runs (36 atoms, bands at 20 k-points, cell with vacuum): 75 s (64 k-points) and 84 s (72 k-points) on 16 vCPUs (AMD EPYC).", "HSE06 single point, 4 runs (24 atoms, cell with vacuum): from 63 s to 2.5 min (both of those: 9 k-points) on 16 vCPUs, summing to 6.0 min.", "Together these used 11 vCPU-hours.", "These runs were for 4 cuts of its faces together."]}}